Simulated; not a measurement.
{"formula": "WMnPt4", "space_group": "P4/mmm", "property": "Bader charges", "method": {"name": "r²SCAN, with Bader's analysis of the density", "program": "our DFT code", "known_error": "In our tests on over 100 crystals, our DFT code's and VASP's mean charges of an element differed by 0.01 e in the median, and by about 0.3 e at most, in perchlorates, where our DFT code's match a calculation with all the electrons."}, "notes": ["A Bader charge is not an oxidation state: in a salt it's usually smaller, and in an alloy it also counts how the atoms share the space.", "Our own script averages the atoms' charges, and gives any maximum of the density on a bond between two like atoms of a non-metal or metalloid to those atoms.", "Electrons between the atoms, as in an electride, count as an atom's unless the density has a maximum there.", "The values leave out spin–orbit coupling.", "The remaining notes are on the crystal's structure and ground state.", "r²SCAN can give a metal moments that are too large, or that the real one lacks, and can choose the wrong order."], "values": {"mean_charges_e": {"W": 1.05, "Mn": 0.99, "Pt": -0.51}, "mean_basin_volumes_Å3": {"W": 12.8, "Mn": 9.9, "Pt": 16.9}}, "structure": {"cell": {"a": 2.776, "c": 11.736}, "sites": [["W", "1a", 0, 0, 0], ["Mn", "1d", 0.5, 0.5, 0.5], ["Pt", "2g", 0, 0, 0.3429], ["Pt", "2h", 0.5, 0.5, 0.1623]], "relaxed_in": "r²SCAN", "starting_structure": "a calculated one from the Alexandria database"}, "ground_state": {"method": "r²SCAN", "program": "our DFT code", "energy_above_hull_meV_per_atom": 43, "magnetic_order": "antiferromagnetic"}, "run_times": {"this_property": ["Our DFT code, r²SCAN single point with Bader charges (12 atoms, 648 k-points, spin-polarised): 13 s on 16 vCPUs (AMD EPYC)."]}}